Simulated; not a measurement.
{"film": "amorphous In–Ga oxide (In:Ga = 1:1)", "defect": "one added H", "method": "Plane-wave PAW DFT in VASP 6.6.1, with the potentials In_d, Ga_d_GW, Zn, O and H, at 450 eV, in a periodic amorphous cell of about 72 metal atoms, made self-consistent at the one k-point (¼, ¼, ¼). Each run begins with a rough one in PBEsol, which in a charged cell gives a BRMIX warning, as it starts from neutral atoms. Every run is a single point at a structure that r²SCAN relaxed in our DFT code, in a cell that a learned potential had quenched. A defect's structure is a minimum from a search about one site. It needn't be the lowest there, nor its charge the stable one. The cell has one defect for about 100 O, and a uniform background cancels any charge. Its O are matched to the perfect film's by the least movement, which also names any vacant site, and a distance from the defect is from the nearest of that site and its H. r²SCAN and LAK are meta-GGAs, and HSE06 is a screened hybrid. A quadrupole coupling, as NMR sees it, is C_Q = eQV_zz/h, where V_zz is the largest principal value in size of the electric field gradient at the nucleus, with the atoms at rest and no spin. η is that tensor's asymmetry, from 0 to 1, and near 1 the sign of C_Q means little. Q is 2.85783 for ²H, −25.58 for ¹⁷O, 772 for ¹¹⁵In, 107 for ⁷¹Ga and 122 for ⁶⁷Zn, in mb (Pyykkö, Mol. Phys. 116, 1328, 2018), the last good to 8%. The cores are frozen, so their polarisation is left out. The atoms described are any H, any hydroxyl's O, the nearest metal to any H on metal and, where electrons are trapped, the nearby metal or pair of metals whose spheres gain most s electrons in r²SCAN. Beside an H, those must also match the metals that hold the electrons in our DFT code. If that leaves no O or no metal, the most changed one is added, which is that within 4 Å whose 1s level the defect moves most, up or down. In, Ga and Zn count as bonded to O within 2.65, 2.35 and 2.5 Å, and to H within 2.45, 2.2 and 2.25, and H to O within 1.3.", "film's_making": "The film is modelled by 8 cubic, periodic and stoichiometric cells of 180 atoms, with no surface and no hydrogen of their own. A learned potential cooled each from a melt, at 10 K/ps from 1,900 to 700 K, at no pressure. r²SCAN relaxed the cells to zero pressure, though a cube keeps a shear stress of about 1 GPa, and aged them: it put a vacancy (neutral, and +2) or a proton at each O, or a hydride beside each metal atom, relaxed, undid that and relaxed again, and kept any form that was over 0.04 eV lower with no O–O or metal–metal bond. A wider search can still find lower ones. A sputtered or ALD film isn't made so, and its structure may differ.", "known_errors": "Against PySCF's r²SCAN with all electrons in 11 small molecules, the gradients at In, Ga and Zn were on average 10 to 12% too small with the usual potentials, and 2 to 4% with semicore ones, which free the next s and p shells. With either they were about 4% too small at O, and 3% too large at H. In four cells of amorphous InGaZnO₄, semicore potentials raised In's by 10%, Ga's by 9% and Zn's by 4%. No value here is corrected for that. In five defects' cells with the usual potentials, a cutoff of 600 eV or four k-points moved an element's in r²SCAN by under 1% on average. No larger cell was tried, and no second code has repeated a film.", "lab_check": "Against seven measured couplings of Zn, Ga and O in crystalline oxides and hydroxides, r²SCAN's median miss was 20%, which misses our bar of 15%, LAK's 20% and HSE06's 18%. r²SCAN's were 20 to 26% too small at three Ga, 43% at the one Zn, and up to 17% too large at three O. With semicore potentials, which we tried afterwards, its median miss was 18%. We found none at In or H, or in a film.", "series": "Quadrupole couplings: added H atoms in amorphous In–Ga oxide (In:Ga = 1:1)", "cell": {"name": "cell 3, site 149", "atoms_with_no_defect": "In36 Ga36 O108", "side_Å": 13.2, "film's_density_g/cm³": 6.02}, "charge": "+1", "hydrogen_is": "a hydroxyl", "atoms_within_4_Å_of_the_defect_or_described_below,_by_their_numbers_in_this_cell,_xyz_in_Å": "H 180: 0.00 0.00 0.00; O 107: -0.52 -0.88 0.20; O 128: 0.86 1.16 -0.22; Ga 48: -0.25 -1.25 2.00; O 90: 0.27 -0.41 -2.62; In 29: -0.69 -2.01 -1.60; Ga 57: 1.80 0.81 -1.94; In 2: -0.35 2.83 0.29; O 158: 0.47 0.05 3.06; In 19: 2.50 -1.81 0.29; O 122: 2.96 -0.39 -1.09; O 149: 1.24 -2.38 1.83; O 88: -1.65 2.46 -1.35; In 7: 2.57 1.84 0.91; O 179: -2.02 1.11 2.37; O 143: 1.10 -3.11 -0.71; O 127: 0.82 2.66 2.14; O 103: 3.07 -0.11 1.68; In 14: -0.97 1.31 -3.13; O 176: -3.68 0.00 0.01; O 106: -1.75 -2.07 2.60; O 73: 1.01 2.23 -2.87; O 84: -2.78 -2.28 -1.46; O 119: 2.98 2.41 -1.11", "about_this_form": ["The film doesn't go back once this defect is undone, so its changes include a lasting rearrangement."], "nuclei": [{"nucleus": "²H of atom 180", "is": "a hydroxyl's H", "neighbours_(and_how_many_O_each_metal_has)": "nearest O at 1.038 and 1.46 Å; its O has Ga at 1.86 Å (4 O), In at 2.14 Å (5 O)", "C_Q_MHz": {"r²SCAN": 0.123, "LAK": 0.117, "HSE06": 0.122}, "η": {"r²SCAN": 0.15, "LAK": 0.16, "HSE06": 0.15}}, {"nucleus": "¹⁷O of atom 107", "is": "a hydroxyl's O", "neighbours_(and_how_many_O_each_metal_has)": "Ga at 1.86 Å (4 O), In at 2.14 Å (5 O); H at 1.038 Å", "from_the_defect_Å": 1.04, "in_the_perfect_film": "Ga at 1.84 Å (4 O), In at 2.15 Å (5 O), In at 2.18 Å (6 O)", "moved_from_there_Å": 0.18, "in_the_perfect_film_in_r²SCAN": {"C_Q_MHz": 4.66, "η": 0.91}, "C_Q_MHz": {"r²SCAN": 6.0, "LAK": 5.82, "HSE06": 6.15}, "η": {"r²SCAN": 0.08, "LAK": 0.19, "HSE06": 0.06}}, {"nucleus": "¹¹⁵In of atom 19", "is": "the most changed metal within 4 Å", "neighbours": "O at 2.04, 2.07, 2.10, 2.16 and 2.27 Å; nearest metal In at 3.09 Å", "from_the_defect_Å": 3.1, "in_the_perfect_film": "O at 2.06, 2.16, 2.18, 2.22, 2.25 and 2.30 Å; nearest metal Ga at 2.77 Å", "moved_from_there_Å": 1.25, "in_the_perfect_film_in_r²SCAN": {"C_Q_MHz": -272, "η": 0.14}, "C_Q_MHz": {"r²SCAN": -318, "LAK": -314, "HSE06": -335}, "η": {"r²SCAN": 0.46, "LAK": 0.46, "HSE06": 0.45}}], "other_atoms_within_4_Å": {"columns": "the atom (and its neighbours), its distance from the defect in Å, C_Q in MHz in the perfect film in r²SCAN, the same here in r²SCAN, LAK and HSE06, and η here in r²SCAN", "rows": ["O 128 (In2Ga, was In3Ga) 1.46 3.19 2.52 2.33 2.68 0.74", "Ga 48 (4 O) 2.37 23.8 17.6 17.5 18.2 0.74", "O 90 (In3Ga) 2.66 1.87 1.62 1.45 1.77 0.40", "In 29 (5 O) 2.67 206 219 216 233 0.61", "Ga 57 (6 O) 2.77 23.3 -24.9 -25.3 -25.7 0.61", "In 2 (5 O) 2.86 404 310 306 323 0.51", "O 158 (InGa2) 3.09 5.44 5.55 5.19 5.76 0.58", "O 122 (InGa2) 3.18 3.92 3.93 3.65 4.14 0.17", "O 149 (InGa2, was InGa3) 3.25 -2.12 3.81 3.64 3.94 0.49", "O 88 (In4) 3.26 2.03 1.51 1.41 1.58 0.65", "In 7 (5 O) 3.29 286 162 159 169 0.66", "O 179 (In3) 3.31 4.19 3.86 3.49 4.14 0.85", "O 143 (In3Ga) 3.37 -2.12 1.79 1.79 1.78 0.36", "O 127 (In3Ga, was In2Ga) 3.51 4.51 2.60 2.47 2.74 0.23", "O 103 (In3Ga) 3.51 2.57 3.68 3.54 3.79 0.26", "In 14 (6 O) 3.53 -235 -207 -206 -219 0.49", "O 176 (In2Ga) 3.68 5.94 6.02 5.59 6.25 0.20", "O 106 (In2Ga, was In3Ga) 3.76 -2.43 -3.01 -2.83 -3.15 0.74", "O 73 (In2Ga2) 3.77 2.56 3.00 2.78 3.21 0.43", "O 84 (InGa2) 3.88 6.08 6.18 5.77 6.43 0.61", "O 119 (InGa3) 3.99 2.05 -3.35 -3.25 -3.45 0.58"]}, "run_times": ["r²SCAN ground state, with core levels and field gradients, in VASP, 2 runs (180 to 181 atoms): 501 to 611 s each on 16 vCPUs (Intel Xeon).", "LAK ground state, with core levels and field gradients, in VASP (181 atoms): 552 s on 16 vCPUs (AMD EPYC).", "HSE06 ground state, with core levels and field gradients, in VASP (181 atoms): 2,936 s on 16 vCPUs (AMD EPYC)."]}